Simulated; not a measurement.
{"formula": "Fe5Si", "space_group": "P4/mmm", "property": "optical response and colour of a metal", "method": {"name": "r²SCAN", "program": "dft", "known_error": "In our tests on 21 metals, its reflectance near 633 nm missed the measured one by 4 percentage points in the median, but by 19 to 28 in copper, TiN and AuAl₂, and in an earlier test by 38 in VN."}, "notes": ["The spectrum is that of independent particles, without local fields or spin–orbit coupling. The free electrons' damping isn't calculated, but taken as 0.1 eV. The transitions between bands are smeared by 0.1 eV, and their lifetimes, which would smooth peaks and dips, are left out.", "A reflectance is a flat surface's at normal incidence, and the colour is that of its mirror reflection in daylight. They and ε are means over polarisations. The film is free-standing and has that mean ε, and the sunlight is AM1.5G. The sphere is far smaller than the wavelength, and a value for a range is a mean over photon energy.", "These are the figures of the magnetic order that is given, and can change much with that order. The plasma energy and colour can be far off if the moments are false.", "The lowest plasmon is taken as the first energy at which ε₁ rises through zero with an ε₂ under 2, or under 5 if that zero is sharp. The strongest peak of energy loss can lie far higher. Over 8 eV ε₁ often grazes zero, so the plasmon can be many eV wide, and another zero could have counted. Its energy hasn't been tested against measurement.", "The remaining notes are on the crystal's structure and ground state.", "r²SCAN puts the magnetic metals Cr, Fe and Co too low in energy beside many of their compounds, so one that has been made can seem unstable, most of all where that element is among its competing phases.", "r²SCAN can give a metal moments that are too large, or that the real one lacks, and can choose the wrong order."], "caution": "The crystal's structure or ground state is in some doubt; see the notes after the results.", "structure": {"cell": {"a": 2.952, "c": 7.942}, "sites": [["Fe", "1a", 0, 0, 0], ["Fe", "2g", 0, 0, 0.3433], ["Fe", "2h", 0.5, 0.5, 0.1739], ["Si", "1d", 0.5, 0.5, 0.5]], "relaxed_in": "r²SCAN", "starting_structure": "a calculated one from the Alexandria database"}, "values": {"unscreened_plasma_energy_of_free_electrons_eV": 4.63, "least_unscreened_plasma_energy_over_polarisations_eV": 4.32, "polarisation_of_plasmon_and_onset": "none, as they are those of the mean ε", "lowest_plasmon_eV": 18.28, "interband_onset_eV": null, "reflectance_percent": {"450 nm": 52, "550 nm": 54, "633 nm": 58, "650 nm": 59}, "permittivity_at_633_nm": {"ε1": -4.2, "ε2": 20}, "interband_ε2": {"0.5 eV": 67, "0.75 eV": 58, "1 eV": 36, "1.25 eV": 30, "1.5 eV": 27, "2 eV": 19, "3 eV": 15, "5 eV": 6.4}, "plasmonic_quality_−ε1/ε2_at_633_nm": 0.21, "colour_CIELAB": {"L*": 79, "a*": 2, "b*": 2, "C*": 3}, "sunlight_absorbed_by_an_opaque_piece_percent": 39, "daylight_through_a_10_nm_film_percent": 24, "width_of_hyperbolic_range_eV": 0.0, "absorption_of_a_small_sphere_in_water_um2_per_um3": {"400 to 700 nm": 15, "700 to 1350 nm": 4.8}, "mean_interband_ε2_from_800_to_2500_nm": 42}, "ground_state": {"method": "r²SCAN", "program": "dft", "energy_above_hull_meV_per_atom": 55, "magnetic_order": "ferromagnetic", "kind_of_order_is_decided_in_this_method": false}, "notes_on_the_results": {"notes": ["The free electrons' plasma energy is 4.63 eV (4.8 across c and 4.3 along c). The mean ε₁ first rises through zero at 6.08 eV, but with an ε₂ of 5.1 that is too damped to count as a plasmon. The lowest zero that is sharp, or has little loss, is the plasmon at 18.28 eV.", "Up to 8 eV, the mean ε₂ of the transitions between bands has a local peak of 7.6 at 7.4 eV. It is already over 1 at 0.3 eV, the lowest energy that is looked at, so no onset is given. A clear window, in which it stays under 1 just above the plasmon, is looked for only where the plasmon lies under 5 eV.", "At 633 nm, depending on the polarisation, it reflects 60% across c and 55% along c, a contrast of 5 points.", "The absorption of a small sphere of it in water has no strong, clear peak between 0.5 and 5 eV, but rises to 80 μm² per μm³ by 5 eV. The sphere's plasmon needs ε₁ near −3.5 and a small ε₂.", "From 5.98 eV to 6.40 eV, ε₁ is negative for one polarisation and positive for another, and that is the widest of several such stretches. But to count as hyperbolic it has to be larger in size than ε₂ in both, and no such range is 0.05 eV wide. Within that stretch it comes nearest at 6.12 eV, where ε is 0.47 + 5.3i across c and −0.65 + 5.0i along c.", "The remaining notes are on the crystal's structure and ground state.", "Another structure of this formula, one from Alexandria in space group P-3m1, lies 54 meV per atom below the crystal.", "The magnetic order is undecided, since the lowest states are too close to rank with confidence."]}, "run_times": {"this_property": ["r²SCAN single point with independent-particle optics (6 atoms, 1,296 k-points, 324-point k-mesh for the optics, 100 bands, k·p interpolation between the k-points, spin-polarised): 84 s on 4 vCPUs (AMD EPYC)."]}}